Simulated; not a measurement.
{"formula": "Cu2HfSe3", "space_group": "C2/m", "property": "spin–orbit splittings at the band edges", "method": {"name": "r²SCAN with spin–orbit coupling", "program": "dft", "known_error": "In our tests on 11 semiconductors with no atom heavier than tellurium, r²SCAN's split-off energies were typically 5% under the measured ones (in Carrier and Wei, arXiv:cond-mat/0403409), while its gaps are usually too narrow, and its spin splittings have had only one test against measurement (Sakano et al., arXiv:1205.3005)."}, "notes": ["The bands, and so the gap, were made self-consistent with spin–orbit coupling, with no atom moved.", "The crystal has an inversion, which with time reversal keeps every level twofold, so no band's spins are split.", "Coordinates of k are in the reciprocal axes of the conventional cell.", "The remaining notes are on the crystal's structure and ground state.", "r²SCAN puts Cu's and Ag's filled d levels too high, so such a compound's gap is typically 0.6 to 1.1 eV too narrow, and can close."], "structure": {"cell": {"a": 19.151, "b": 3.855, "c": 6.842, "beta": 96.83}, "sites": [["Cu", "4i", 0.045, 0, 0.1596], ["Cu", "4i", 0.2906, 0, 0.5587], ["Hf", "4i", 0.3524, 0, 0.9525], ["Se", "4i", 0.0848, 0, 0.8328], ["Se", "4i", 0.2459, 0, 0.2153], ["Se", "4i", 0.4161, 0, 0.6451]], "relaxed_in": "r²SCAN", "starting_structure": "a calculated one, made by putting other elements into a structure from the Materials Project or the Crystallography Open Database and relaxing it with the learned potential PET-OMat"}, "values": {"r²SCAN_gap_without_the_coupling_eV": 0.74, "r²SCAN_gap_with_the_coupling_eV": 0.7, "valence_top_at": "Γ", "conduction_bottom_at": "zone-boundary point k = (0, 0, 0.5)", "valence_spin_splitting_meV": 0, "valence_spin_splitting_coefficient_α_eV_Å": 0, "conduction_spin_splitting_meV": 0, "conduction_spin_splitting_coefficient_α_eV_Å": 0}, "ground_state": {"method": "r²SCAN", "program": "dft", "energy_above_hull_meV_per_atom": 0, "magnetic_order": "none"}, "notes_on_the_results": {"notes": ["Without the coupling, neither edge is a threefold level that lies clear of the other bands, so no split-off energy is given."]}, "run_times": {"this_property": ["r²SCAN+SOC single point with band energies (12 atoms, 60 k-points, with a search for the band edges over many further k-points): 21 s on 16 vCPUs (AMD EPYC)."]}}